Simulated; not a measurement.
{"formula": "HfPdAg", "space_group": "Cmcm", "property": "optical response and colour of a metal", "method": {"name": "r²SCAN", "program": "dft", "known_error": "In our tests on 21 metals, its reflectance near 633 nm missed the measured one by 4 percentage points in the median, but by 19 to 28 in copper, TiN and AuAl₂, and in an earlier test by 38 in VN."}, "notes": ["The spectrum is that of independent particles, without local fields or spin–orbit coupling. The free electrons' damping isn't calculated, but taken as 0.1 eV. The transitions between bands are smeared by 0.1 eV, and their lifetimes, which would smooth peaks and dips, are left out.", "A reflectance is a flat surface's at normal incidence, and the colour is that of its mirror reflection in daylight. They and ε are means over polarisations. The film is free-standing and has that mean ε, and the sunlight is AM1.5G. The sphere is far smaller than the wavelength, and a value for a range is a mean over photon energy. The dip is the lowest clear local minimum from 390 to 750 nm, and its place is only rough.", "r²SCAN puts the filled d bands of Ag too high, so any transitions from them begin too low, in a true metal by some tenths of an eV.", "The lowest plasmon is taken as the first energy at which ε₁ rises through zero with an ε₂ under 2, or under 5 if that zero is sharp. The strongest peak of energy loss can lie far higher. Over 8 eV ε₁ often grazes zero, so the plasmon can be many eV wide, and another zero could have counted. Its energy hasn't been tested against measurement."], "structure": {"cell": {"a": 4.907, "b": 8.745, "c": 4.907}, "sites": [["Hf", "4c", 0, 0.24, 0.25], ["Pd", "4c", 0, 0.9028, 0.25], ["Ag", "4c", 0, 0.5737, 0.25]], "relaxed_in": "r²SCAN", "starting_structure": "a calculated one from the Alexandria database"}, "values": {"unscreened_plasma_energy_of_free_electrons_eV": 4.44, "least_unscreened_plasma_energy_over_polarisations_eV": 3.98, "polarisation_of_plasmon_and_onset": "along c", "lowest_plasmon_eV": 11.33, "interband_onset_eV": null, "reflectance_percent": {"450 nm": 44, "550 nm": 44, "633 nm": 42, "650 nm": 41}, "permittivity_at_633_nm": {"ε1": 10, "ε2": 13}, "dip_in_reflectance": {"wavelength_nm": 740, "reflectance_percent": 39}, "interband_ε2": {"0.5 eV": 5.1, "0.75 eV": 6.5, "1 eV": 12, "1.25 eV": 17, "1.5 eV": 11, "2 eV": 14, "3 eV": 11, "5 eV": 13}, "colour_CIELAB": {"L*": 72, "a*": -2, "b*": 0, "C*": 2}, "sunlight_absorbed_by_an_opaque_piece_percent": 53, "daylight_through_a_10_nm_film_percent": 27, "width_of_hyperbolic_range_eV": 0.0, "absorption_of_a_small_sphere_in_water_um2_per_um3": {"400 to 700 nm": 13, "700 to 1350 nm": 7.4}, "mean_interband_ε2_from_800_to_2500_nm": 11}, "ground_state": {"method": "r²SCAN", "program": "dft", "energy_above_hull_meV_per_atom": 0, "magnetic_order": "none"}, "notes_on_the_results": {"notes": ["The free electrons' plasma energy is 4.44 eV (4.6 along a, 4.0 along b and 4.7 along c). The plasmon is given for light polarised along c, where the crystal conducts best. That polarisation's ε₁ first rises through zero at 0.92 eV, but with an ε₂ of 13 that is too damped to count as a plasmon. The lowest zero that is sharp, or has little loss, is the plasmon at 11.33 eV.", "Up to 8 eV, the mean ε₂ of the transitions between bands has local peaks of 20 at 1.2 eV, 16 at 2.3 eV, 14 at 3.6 eV and 14 at 5.4 eV. For light polarised along c, the ε₂ of the transitions between bands is already over 1 at 0.3 eV, the lowest energy that is looked at, so no onset is given. A clear window, in which it stays under 1 just above the plasmon, is looked for only where the plasmon lies under 5 eV.", "At 633 nm, depending on the polarisation, it reflects 39% along a, 46% along b and 40% along c, a contrast of 7 points.", "Between 0.5 and 5 eV, a small sphere of it in water absorbs with its most prominent peak at 0.85 eV, where its cross-section for each volume is 7.6 μm² per μm³ and ε is 0.97 + 9.6i for the polarisation that absorbs most. By 5 eV that cross-section has risen further, to 35. The sphere's plasmon needs ε₁ near −3.5 and a small ε₂.", "From 2.65 eV to 3.03 eV, ε₁ is negative for one polarisation and positive for another, and that is the widest of several such stretches. But to count as hyperbolic it has to be larger in size than ε₂ in both, and no such range is 0.05 eV wide. Within that stretch it comes nearest at 2.84 eV, where ε is 6.8 + 11i along a, −3.6 + 15i along b and 5.4 + 10i along c."]}, "run_times": {"this_property": ["r²SCAN single point with independent-particle optics (6 atoms, 560 k-points, 280-point k-mesh for the optics, 116 bands, k·p interpolation between the k-points): 43 s on 4 vCPUs (AMD EPYC)."]}}